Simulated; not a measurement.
{"formula": "SrPd2Sn2", "space_group": "P2_1/m", "property": "Mössbauer parameters", "of": {"nucleus": "119Sn"}, "method": {"name": "r²SCAN", "program": "dft", "known_error": "In our tests its isomer shifts missed 27 measured ones by 0.12 mm/s on average, and its splittings were typically a quarter off, and too large for tin(II)."}, "notes": ["The parameters are for atoms at rest. Velocities are for the γ ray of 23.87 keV. The splitting has the sign of eQVzz, for the excited level's tabulated quadrupole moment Q of −132 mb (Stone, IAEA, INDC(NDS)-0833, 2021). A site's number counts its element's sites in the structure's order.", "The isomer shift is against CaSnO₃ or SnO₂, from the density at the nucleus by a straight line that is fitted to the measured shifts of 27 sites. How well it ranks similar crystals hasn't been tested.", "Spin–orbit coupling is left out, which can move the gradients at and beside Sn. In our tests it moved some heavy elements' by next to nothing, and Bi's in Bi₂Se₃ by over half.", "Where the asymmetry is near 1, the signs and Vzz's axis say little."], "values": {"sites": {"Sn1": {"isomer_shift_mm_per_s": 1.84, "quadrupole_splitting_mm_per_s": 0.22, "Vzz_1e21_V_per_m2": -2.36, "asymmetry": 0.95, "Vzz_axis": "at 18° to its shortest bond (to Pd)"}, "Sn2": {"isomer_shift_mm_per_s": 1.88, "quadrupole_splitting_mm_per_s": 1.15, "Vzz_1e21_V_per_m2": -13.9, "asymmetry": 0.04, "Vzz_axis": "along c"}}, "mean_isomer_shift_mm_per_s": 1.86}, "structure": {"cell": {"a": 4.663, "b": 4.642, "c": 10.766, "beta": 91.17}, "sites": [["Sr", "2e", 0.2419, 0.25, 0.2452], ["Pd", "2e", 0.2581, 0.25, 0.6314], ["Pd", "2e", 0.78, 0.25, 0.0003], ["Sn", "2e", 0.2721, 0.25, 0.8799], ["Sn", "2e", 0.7518, 0.25, 0.5002]], "relaxed_in": "r²SCAN", "starting_structure": "a calculated one, made by putting other elements into a structure from the Materials Project or the Crystallography Open Database and relaxing it with the learned potential PET-OMat"}, "ground_state": {"method": "r²SCAN", "program": "dft", "energy_above_hull_meV_per_atom": 0, "magnetic_order": "none"}, "notes_on_the_results": {"notes": ["At Sn1, a coarser mesh of k-points changes the quadrupole splitting by 0.01 mm/s.", "By Löwdin's projections, Sn1's valence shell holds 1.37 s and 2.81 p electrons, of which the p orbital along the axis of Vzz holds 0.95 electrons, and the two across it 0.93 each on average; Sn2's valence shell holds 1.38 s and 2.72 p electrons, of which the p orbital along the axis of Vzz holds 1.05 electrons, and the two across it 0.83 each on average. These counts move charge from anions to cations, so they compare only between sites with like neighbours, and to about 0.03 electron. In our tests such counts followed large changes of a gradient, but not always those of about 10%. In a few test crystals an s electron was worth about +3.6 mm/s of shift, and a p electron −0.4."]}, "run_times": {"this_property": ["r²SCAN single point with electric field gradients, 2 runs (10 atoms): 21 s (784 k-points) and 46 s (1,690 k-points) on 16 vCPUs (AMD EPYC).", "r²SCAN single point (10 atoms, 384 k-points): 16 s on 16 vCPUs (AMD EPYC).", "Together these used 22 vCPU-minutes."]}}